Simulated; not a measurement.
{"formula": "Bi2(SeO3)3", "space_group": "P2_1/c", "property": "point defect", "of": {"defect": "Cl on O's site", "site": ["O", "4e", 0.057, 0.0506, 0.4326]}, "method": {"name": "r²SCAN supercell at one k-point, searched from several starting structures in PBEsol, relaxed in VASP, given its energies by single points in our DFT code, corrected for its size, and set against HSE06's band edges", "program": "VASP 6.6.1 for the supercells' structures, with our DFT code for their energies, our DFT code for the band edges and the permittivity, and pydefect 0.10.1 for the correction", "known_error": "Twenty donors' levels were 0.15 eV from measured ones on average, but the seven deeper than 0.1 eV were 0.4 off and the worst 1.4; formation energies were 0.5 eV off for Schottky and Frenkel pairs, nearly all in halides, and a like calculation of neutral oxygen vacancies was 0.8 eV off. All those tests but the oxygen vacancies' had VASP's energies for the supercells, and not our DFT code's. The cells weren't relaxed again in our DFT code, which would usually change the energies only slightly. A capture's relaxation and emission peak are more sensitive to that."}, "notes": ["Charges from +1 to −1 were calculated, in a supercell of 112 atoms whose images lie 9.5 Å apart. There, at one mean-value k-point, away from Γ, VASP relaxed ten defect structures with PBEsol, and then, with r²SCAN, the best at each charge that the defect held. A relaxation stops, often at its first step in the second functional, once it is predicted to gain under 4 meV more in the first or 8 meV in the second, and that gain is counted. One that runs out of steps may have up to 50 meV left. The size correction (after Kumagai and Oba) uses a static permittivity of 15 to 26 by axis. Of three sites it is on the one that is lowest at a charge of +1, by 0.51 and 0.81 eV in PBEsol. Its other charges were started only there, and on another site its levels may differ. Of the nine sites that O has, only three were calculated.", "Only the nearest neighbours are listed, so longer bonds may be left out. In such a compound of Bi, HSE06's gap may be too wide as well as too narrow, and the levels' depths err with it. The edges' error also passes into the formation energies of charged states, and of those with a shallow or localised carrier.", "The remaining notes are on the crystal's structure and ground state.", "With spin–orbit coupling a gap in r²SCAN is usually too narrow, so it needn't be nearer the real one than the gap without."], "caution": "Some of these results are doubtful; see the notes after them.", "values": {"host_band_gap_eV": 4.78, "stable_charges": [1, 0, -1], "transition_levels": [{"charges": "+1/0", "above_valence_band_eV": 2.57, "below_conduction_band_eV": 2.21}, {"charges": "0/-1", "above_valence_band_eV": 2.94, "below_conduction_band_eV": 1.84}], "formation_energy_with_fermi_level_at_valence_band_top_eV": {"+1": -1.07, "0": 1.5, "-1": 4.44}, "formation_energy_with_fermi_level_in_mid_gap_eV": 1.32, "growth_for_these_energies": {"favours_the_defect": "most", "chemical_potentials_from_elements_at_0_K_eV": {"Cl": -1.2, "O": -1.24}, "in_equilibrium_with": ["Cl₂ gas at 1000 K and 1 bar", "elemental Se", "solid BiOCl from the Materials Project"]}, "unpaired_electrons": {"+1": 0, "0": 1, "-1": 0}, "capture_of_a_carrier": {"charge_before": 0, "captures": "hole", "zero_phonon_line_eV": 2.57, "relaxation_energy_eV": 1.28, "mean_phonon_energy_meV": 41, "huang_rhys_factor": null, "classical_barrier_to_nonradiative_capture_eV": 0.32, "emission_peak_if_radiative_eV": 1.28, "emission_width_at_300_K_eV": 0.66}}, "structure": {"cell": {"a": 13.543, "b": 4.735, "c": 15.402, "beta": 117.67}, "sites": [["Bi", "4e", 0.1534, 0.1377, 0.3439], ["Bi", "4e", 0.3313, 0.1332, 0.6887], ["Se", "4e", 0.0682, 0.7165, 0.1234], ["Se", "4e", 0.3293, 0.6224, 0.5185], ["Se", "4e", 0.4286, 0.5934, 0.8673], ["O", "4e", 0.0452, 0.6505, 0.7181], ["O", "4e", 0.057, 0.0506, 0.4326], ["O", "4e", 0.1567, 0.0551, 0.6827], ["O", "4e", 0.2131, 0.7039, 0.4109], ["O", "4e", 0.288, 0.6789, 0.6061], ["O", "4e", 0.2976, 0.0359, 0.293], ["O", "4e", 0.3179, 0.2377, 0.0102], ["O", "4e", 0.4127, 0.5573, 0.3395], ["O", "4e", 0.4892, 0.0337, 0.3003]], "relaxed_in": "r²SCAN", "starting_structure": "a measured one from the Crystallography Open Database"}, "ground_state": {"method": "r²SCAN", "program": "our DFT code", "energy_above_hull_meV_per_atom": 0, "magnetic_order": "none"}, "notes_on_the_results": {"notes": ["Aligned by the mean electrostatic potential, HSE06's valence-band top lies 0.52 eV below r²SCAN's, and its conduction-band bottom 0.30 eV above r²SCAN's, whose gap is 3.96 eV with the supercell's settings. These values leave out spin–orbit coupling, which narrows the ground state's gap by 0.72 eV. Unless it is said below, a deep level stays put while those edges move, so its depth changes by that edge's shift.", "The formation energies and levels are from single points in our DFT code with r²SCAN, at the same k-point, on the structures that VASP relaxed: the perfect cell's and the defect's at charges of +1, 0 and −1. The elements' energies are our DFT code's too, as the chemical potentials are. The structures, the spins, the orbitals that decide which states count and the relaxation that follows a capture are VASP's. So are r²SCAN's own gap and band edges above, and the energy by which the perfect crystal traps a carrier, which therefore compares only roughly with the energies here.", "At a charge of +1, it has 1 Se at 2.32 Å and 1 Bi at 3.01 Å, where O had 1 Se at 1.70 Å and 1 Bi at 2.32 Å, and lies 0.8 Å off the site. At a charge of 0, with one unpaired electron and 56% of the atoms' spin on one Se, it has 2 Bi at 2.74 to 2.93 Å, 2 Se at 2.87 to 3.02 Å and 7 O at 2.99 to 3.30 Å, where O had 2 Se at 1.70 to 3.14 Å, 1 Bi at 2.32 Å and 3 O at 2.51 to 3.15 Å, and lies 1.1 Å off the site. At a charge of −1, it has 2 Bi at 2.71 to 2.83 Å, 7 O at 2.97 to 3.28 Å and 2 Se at 3.00 to 3.05 Å, where O had 2 Se at 1.70 to 3.14 Å, 1 Bi at 2.32 Å and 3 O at 2.51 to 3.15 Å, and lies 1.1 Å off the site, and one Se atom has moved 0.7 Å away from the defect's site.", "At a charge of 0 the defect can capture a hole from the valence-band top, which frees 2.57 eV. The atoms then move, by 8.3 amu^½ Å in mass-weighted distance, and give 1.28 eV to phonons, so the emission peaks at 1.28 eV. Of that relaxation, 0.26 eV is the correction for the cell's size, mostly for the ions' polarisation beyond it. The motion and its forces are only those within the cell. By the forces that set off that motion, the phonons' mean energy is 41 meV, and so the Huang–Rhys factor is 31. That makes the band 0.54 eV wide at half its height in the cold, and 0.66 eV at 300 K. The two states' parabolas cross 0.32 eV up, which is the classical barrier to capture without light. Any error in HSE06's gap passes into these energies. Stiff modes rule the phonons' mean energy, and far softer ones the atoms' motion, so that Huang–Rhys factor can't be trusted. The hole is taken from its band's edge, though by this method it first traps itself in this crystal, by 0.66 eV, which would lower the zero-phonon line by as much. In our tests in GaN, this method's emission peaks were 0.15 to 0.9 eV too low.", "Cl₂ and O₂ are taken as no richer than at 1000 K and 1 bar, and all else is at 0 K. With the Fermi level less than 1.07 eV above the valence-band top, or less than 0.34 eV below the conduction-band bottom, its energy is below zero, so it would form until it had pushed the Fermi level back.", "The remaining notes are on the crystal's structure and ground state.", "The ground state's band edges weren't searched for again with spin–orbit coupling, so its gap with that may be too wide.", "Without spin–orbit coupling, a wide gap in r²SCAN of an oxide of Bi is typically within about 10% of the measured edge of absorption."]}, "run_times": {"this_property": ["Our DFT code, HSE06 single point with band energies (56 atoms, 8 k-points, bands at 5 k-points): 7.0 min on 32 vCPUs (AMD EPYC).", "Our DFT code, r²SCAN single point with band energies (56 atoms, 30 k-points, bands at 4 k-points): 17 s on 16 vCPUs (AMD EPYC).", "Our DFT code, r²SCAN DFPT Γ-point phonons, permittivity and Born charges with their ground state (56 atoms, 15 k-points, further k-points of its own for the field's response): 7.0 min on 16 vCPUs (AMD EPYC).", "pydefect, finite-size charge corrections, 11 runs: 2 to 4 s each on 4 vCPUs (AMD EPYC), summing to 30 s.", "Our DFT code, r²SCAN single point, 4 runs (112 atoms, 1 k-point): from 46 s to 2.1 min (spin-polarised) on 4 vCPUs (Intel Xeon), summing to 4.9 min.", "Its runs, timed or not, include those on the perfect crystal, and any on an element, but not those behind its hull of competing phases."]}}